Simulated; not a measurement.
{"fragment": "SiH2I", "formula": "SiH2I", "covered_by": "acac*, 3 in the cell, or 1.9 a nm²", "abbreviations": {"acac": "acetylacetonate, C5H7O2"}, "face": "NiSi(111)", "about": "Part of a network of reactions for the thermal atomic layer deposition of NiSi on itself. The slab was cut from the crystal at rev-vdW-DF2's lattice (a = 5.156, b = 3.364, c = 5.600 Å), and is 8.2 Å thick, with its lowest 57% of atoms held and Ni and Si outermost. In rev-vdW-DF2 it had the lowest surface energy, by only 1 to 3%, of 39 endings of 9 low-index faces that aren't polar, each in its smallest cell, at chemical potentials midway between those of the film's equilibria with its two neighbouring solids. In rev-vdW-DF2's tests of this slab with Cl, CO and an adatom, a finer k-mesh than the energies' moved an energy of adsorption by up to 0.01 eV (0.8%), a wider cell (where the site was the same) by 0.009 eV (0.7%), and more held layers by 0.03 eV (2.3%), where the percentages are of those energies' mean size.", "method": "Plane-wave PAW DFT in our DFT code. rev-vdW-DF2 made the structures and vibrations, from starts that learned potentials proposed, and r²SCAN+rVV10, optB88-vdW and RPBE are single points on those structures. optB88-vdW is close kin to rev-vdW-DF2, so their agreement shows little. RPBE has no dispersion, so it binds large fragments too weakly, to the slab and to each other. A star marks what is adsorbed. Energies are electronic, with no zero-point energy unless they say so. PET-MAD ran with D3 dispersion. The slab is Ni56Si64, with its lowest 68 atoms held, in a cell of 1.54 nm² by 25 Å, with a dipole correction. Its k-mesh is 2×2 shifted for structures and 3×3 shifted for energies, which are extrapolated from a Gaussian smearing of 0.2 eV. Each energy had a search for lower electronic states. rev-vdW-DF2's also tested for a magnet, and the other methods have spin only where it found one. In a bond or a structure the slab's atoms are marked (s) and the layer's (l), and z is from the slab's highest atom under the layer alone. Atoms count as bonded within 1.22 times the sum of their covalent radii plus 0.1 Å, and hollows of different stacking aren't told apart. Wavenumbers are with the slab held still, so by the reduced mass the stretch of a bond to one of its atoms is too low, by up to about half where that atom is much the lighter. The layer is held still too, so the stretch of a heavy atom's bond to one of its light atoms can be several times too low. The layer's copies are spectators, and whatever the equation names is added to them. Every structure has that same count, which stay whole on the slab but are arranged anew, and its energy is taken against the layer alone, as its own search arranged it, which needn't be the lowest way. What is added can squeeze the spectators into the rest of a small cell, which can cost more than on a wide face at this coverage. Only a metal atom that is added, bare or in a complex, may bond to spectators, and not if one of its ligands is their like. Any other bond to one counts as another species, and so as another step. Whether such a layer would form, or last at a process's temperature, isn't tested here.", "the_layer_alone_in_rev-vdW-DF2": {"copies_by_their_bonds": {"C to 1 Ni; C to 1 Si; O to 1 Si (×2)": 2, "C to 1 Si (×2); O to 1 Ni; O to 1 Si": 1}}, "known_errors": ["Against 9 binding energies of H, O and small molecules on Ru, Rh and Ir, derived from measurements, the mean absolute error was 0.33 eV (29% of the mean size) in rev-vdW-DF2, 0.49 (43%) in r²SCAN+rVV10, 0.33 (29%) in optB88-vdW and 0.29 (25%) in RPBE. In rev-vdW-DF2, all of them were too strong. RPBE's error is mostly that of NH₃ and two alkanes, which it binds too weakly or not at all. In rev-vdW-DF2, 7 differences between them of over 0.2 eV (0.61 on average) were 25% off, and 100% had the right sign. So rev-vdW-DF2 missed our pass mark (0.2 eV and 25%, with differences under 50% off and 85% right in sign). Trends between faces are barely tested. No measured case had a halogen, a precursor or a large ligand, or was on Mo or a compound.", "That check is of clean faces. Among spectators only two values were checked, water's binding among O on Ru and CO's barrier to burning among O on Rh (with 0.44 of a layer, against the measured 0.5), and the mean absolute error was 0.18 eV (20% of the mean size) in rev-vdW-DF2, 0.33 (37%) in r²SCAN+rVV10, 0.18 (21%) in optB88-vdW and 0.27 (30%) in RPBE. These are too few for a pass.", "A lower arrangement may exist. A fragment that is no step's reactant has seldom had such a start.", "Of 161 random states and tops on covered faces, a search twice as long from another seed found one lower by over 0.1 eV for 29 (18%), by 1.12 eV at most, and only a higher one for 25. It found one for 1 of the 2 that had none.", "In 14 random cases with no spin in the narrower cells, VASP's r²SCAN+rVV10 gave the saddles' heights over their two ends within 0.008 eV of this program's on average (1.0% of their mean size), and 0.04 eV at worst."], "search": "The learned potential PET-MAD relaxed 64 starts, and then 32 changes to the lowest. Some were set aside, as it broke up (3 starts); it bonded to a spectator (1 start). Another learned potential relaxed the lowest again. DFT relaxed 4 of the proposed structures.", "reaction": "SiH4(g) + HI(g) → SiH2I* + 1.5 H2(g)", "its_energy_eV": {"covered": {"rev-vdW-DF2": -1.62, "r²SCAN+rVV10": -1.82, "optB88-vdW": -1.63, "RPBE": -0.68, "range": "1.14 eV, 79% of their mean size (0.20 eV without RPBE)", "signs": "agree"}, "clean": {"rev-vdW-DF2": -1.83, "r²SCAN+rVV10": -1.95, "optB88-vdW": -1.88, "RPBE": -1.16}}, "rise_from_the_clean_face_eV": {"rev-vdW-DF2": 0.22, "r²SCAN+rVV10": 0.14, "optB88-vdW": 0.26, "RPBE": 0.48, "range": "0.34 eV, 124% of their mean size (0.12 eV without RPBE)", "signs": "agree"}, "in_rev-vdW-DF2": {"bonded": "Si to 1 Ni and 1 Si; H to 1 Ni", "bonded_on_the_clean_face": "Si to 1 Si", "bonds_to_the_slab_Å": {"Si1–Si(s)": [2.29], "Si1–Ni(s)": [2.53], "H2–Ni(s)": [1.67]}, "own_bonds_Å": {"Si1–H2": 1.6, "Si1–H3": 1.5, "Si1–I4": 2.49}, "bader_charge_e": -0.27, "bader_charges_e": {"Si1": 1.39, "H2": -0.54, "H3": -0.62, "I4": -0.49}, "work_function_eV": {"the_layer_alone": 3.85, "with_it": 3.94}, "wavenumbers_cm-1": "24 32 73 171 262 381 457 632 704 1253 1566 2125", "to_the_nearest_spectators_Å": ["H3–H(l) 2.30", "Si1–H(l) 3.00", "Si1–H(l) 3.05"], "structure_Å": "Si1 0.00 0.00 2.01; H2 -0.72 -1.35 1.55; H3 1.01 -0.51 2.99; I4 -1.80 1.07 3.35; Ni(s) -0.57 -1.27 -0.11; Si(s) 0.76 0.71 -0.03; H(l) 2.61 -1.91 2.11; H(l) 0.39 -2.86 2.81; H(l) 1.78 2.41 2.59"}, "notes": ["Some of the clean face's values are from a cell of another width."], "run_times": ["a search for a fragment's layers with the learned potential PET-MAD (190 atoms): 1,984 s on 16 vCPUs (AMD EPYC).", "anneals by molecular dynamics, and relaxations with a learned potential, and not DFT (162 atoms): 159 s on one shared H100.", "relaxations with a learned potential, and not DFT, 2 runs (162 to 166 atoms): 2 s each on one shared H100.", "rev-vdW-DF2 relaxation of a slab in our DFT code, 8 runs (162 to 166 atoms): 160 to 737 s each on 16 vCPUs (AMD EPYC, Intel Xeon).", "rev-vdW-DF2 single point on a slab in our DFT code, with a search for lower electronic states, 5 runs (162 to 166 atoms): 59 to 921 s each on 16 vCPUs (AMD EPYC).", "a search for a fragment's poses with the learned potential PET-MAD (124 atoms): 361 s on 16 vCPUs (Intel Xeon).", "a search for a fragment's poses among spectators with the learned potential PET-MAD (166 atoms): 778 s on 16 vCPUs (AMD EPYC).", "r²SCAN+rVV10 single point on a slab in our DFT code, with a search for lower electronic states, 2 runs (162 to 166 atoms): 350 to 551 s each on 16 vCPUs (AMD EPYC, Intel Xeon).", "optB88-vdW single point on a slab in our DFT code, with a search for lower electronic states, 2 runs (162 to 166 atoms): 77 to 104 s each on 16 vCPUs (AMD EPYC).", "RPBE single point on a slab in our DFT code, with a search for lower electronic states, 2 runs (162 to 166 atoms): 61 to 71 s each on 16 vCPUs (AMD EPYC).", "rev-vdW-DF2 force constants of an adsorbate by finite differences in our DFT code (166 atoms): 518 s on 16 vCPUs (AMD EPYC)."]}